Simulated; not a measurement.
{"formula": "Sr2Rh4GeSb3", "space_group": "P-4m2", "property": "magnetic moments under pressure", "method": {"name": "r²SCAN, from cells of slightly less and more volume with the shape and atoms relaxed, at 0 K", "program": "dft", "known_error": "In our tests of r²SCAN on three strongly magnetic metals, the net moment's fall with pressure was within 12% of the measured one in two of them, but three times too small in YFe₂, and in 29 crystals whose d ln m/d ln V was 1 or more, another meta-GGA found no magnetic order in half, and typically differed by a factor of two in the rest."}, "notes": ["The values leave out spin–orbit coupling."], "caution": "The crystal's structure or ground state is in some doubt; see the notes after the results.", "values": {"log_moment_slope_with_log_volume": null, "hydrostatic_bulk_modulus_GPa": 97.3}, "structure": {"cell": {"a": 4.472, "c": 10.627}, "sites": [["Sr", "2g", 0, 0.5, 0.2568], ["Rh", "1a", 0, 0, 0], ["Rh", "1b", 0.5, 0.5, 0], ["Rh", "2g", 0, 0.5, 0.6194], ["Ge", "1c", 0.5, 0.5, 0.5], ["Sb", "1d", 0, 0, 0.5], ["Sb", "2g", 0, 0.5, 0.8674]], "relaxed_in": "r²SCAN", "starting_structure": "a calculated one from the Alexandria database"}, "ground_state": {"method": "r²SCAN", "program": "dft", "energy_above_hull_meV_per_atom": 34, "magnetic_order": "ferromagnetic", "kind_of_order_is_decided_in_this_method": false}, "notes_on_the_results": {"notes": ["With 2% less and more volume (steps of 0.02 in ln V), and the shape and atoms relaxed, in the same magnetic order, the pressure changes by +2.01 and −1.88 GPa, which is a bulk modulus of 97.3 GPa. Each 1% of volume changes a by 0.50% and c by 0.01%.", "The moments are too weak for a slope, at 0.041 μB per atom. From the squeezed cell to the stretched one, the integral of the spin density's size is 0.000, 0.041 and 0.066 μB per atom.", "The remaining notes are on the crystal's structure and ground state.", "The magnetic order is undecided, since the lowest states are too close to rank with confidence. DFT often gives a metal weak moments that the real one lacks, so this one's may not be real."]}, "run_times": {"this_property": ["r²SCAN relaxation in a fixed cell, 10 runs (10 atoms, 432 k-points, spin-polarised): from 24 s to 84 s (both of those: 3 steps) on 16 vCPUs, summing to 7.4 min."]}}